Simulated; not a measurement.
{"formula": "SrBeAsF", "space_group": "P4/nmm", "property": "refractive index and optical absorption", "method": {"name": "r²SCAN by independent particles, moved to HSE06's gap, without excitons, local fields, phonons or spin–orbit coupling", "program": "dft", "known_error": "In our tests on 54 crystals with direct gaps over 1.2 eV, it missed the refractive index measured below the gap by 3% on average, while Abbe numbers were about a quarter too high, and absorption near the edge was often only half the measured."}, "notes": ["The onsets share the error of HSE06's gap. In our tests on 150 semiconductors to which it gave 1 to 4 eV, HSE06 missed the measured gap by 0.3 eV on average, and was up to about 1 eV too narrow in ionic ones.", "The remaining notes are on the crystal's structure and ground state.", "The gap in r²SCAN is typically 20 to 30% too narrow, by our tests."], "caution": "Some of these results are doubtful; see the notes after them.", "structure": {"origin_choice": 2, "cell": {"a": 3.919, "c": 9.031}, "sites": [["Sr", "2c", 0.25, 0.25, 0.3371], ["Be", "2a", 0.75, 0.25, 0], ["As", "2c", 0.25, 0.25, 0.8551], ["F", "2b", 0.75, 0.25, 0.5]], "relaxed_in": "r²SCAN", "starting_structure": "a calculated one, made by putting other elements into a structure from the Materials Project or the Crystallography Open Database and relaxing it with the learned potential PET-OMat"}, "values": {"refractive_index_at_long_wavelengths": 2.52, "electronic_permittivity": 6.33, "refractive_index_at_589_nm": 2.72, "refractive_index_at_589_nm_by_polarisation": {"across c": 2.84, "along c": 2.47}, "birefringence_at_long_wavelengths": 0.253, "birefringence_at_589_nm": 0.372, "abbe_number": null, "onset_of_direct_absorption_at_1_per_μm_eV": 2.69, "onset_above_band_gap_eV": 0.89, "onset_of_direct_absorption_at_10_per_μm_eV": 3.13, "direct_absorption_at_589_nm_per_μm": 0.1, "efficiency_of_an_ideal_solar_cell_0.5_μm_thick_by_direct_absorption_percent": 7.5}, "ground_state": {"method": "r²SCAN", "program": "dft", "energy_above_hull_meV_per_atom": 0, "magnetic_order": "none"}, "notes_on_the_results": {"notes": ["Every transition is moved up by 0.24 eV, which makes the least direct gap 1.80 eV, as in HSE06. That is also its band gap.", "The transition across r²SCAN's least direct gap, at Γ, is forbidden or nearly so: its Kane energy 2|p|²/m is under 0.01 eV. The first transition at that point whose mean Kane energy is 1 eV or more lies 1.24 eV higher.", "Direct absorption that is under 1 per μm, but can still matter in a thick piece, begins at the least direct gap of 1.80 eV.", "Some polarisation reaches 1 per μm at 2.68 eV, and at 3.41 eV all of them do, a spread of 0.73 eV. By axis, it is first reached at 2.68 eV across c and 3.41 eV along c.", "Up to 9 eV, the mean ε₂, smoothed by 0.1 eV, has peaks of 14 at 4.8 eV and 19 at 5.7 eV.", "Light of 589 nm lies above the direct gap, so the index there is the real part of a complex one, which we haven't tested and which can change fast with the wavelength. The mean index rises by 0.2024 from 656 to 486 nm, for an Abbe number of 8.5, which doesn't count, since the crystal absorbs at or near those wavelengths.", "Sunlight (AM1.5G) offers 19.6 mA/cm² above the band gap of 1.80 eV, of which a film 500 nm thick on a mirror, with no reflection at its front, absorbs 5.6. With only the radiative loss of a perfect absorber with that gap, a film's efficiency would be 7.5%.", "Spin–orbit coupling, which is left out, narrows the least direct gap by 0.11 eV, and may move the onsets by as much."]}, "run_times": {"this_property": ["HSE06 single point (8 atoms, 64 k-points): 13 s on 16 vCPUs (Intel Xeon).", "r²SCAN single point with independent-particle optics (8 atoms, 147 k-points, 73 bands, k·p interpolation between the k-points): 22 s on 4 vCPUs (AMD EPYC).", "r²SCAN single point with independent-particle optics (8 atoms, 147 k-points, 1 k-point for the optics, 23 empty bands): 7 s on 4 vCPUs (AMD EPYC).", "Together these used 5.4 vCPU-minutes."]}}